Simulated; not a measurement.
{"formula": "Tl4InI5", "space_group": "I4/m", "property": "relaxed structure and formation energy", "method": {"name": "r²SCAN+rVV10", "program": "our DFT code"}, "notes": ["A learned potential took the relaxation's first steps, and DFT finished it. No distortion of lower symmetry was looked for, except any that an order of spins or orbitals brings, so the crystal may be unstable against one.", "The values with spin–orbit coupling rest on a further run, with no atom moved. All the others leave it out. In our tests on six compounds, our DFT code and VASP differed by 0.01 eV per atom on average in the coupling's effect on the formation energy.", "The hull is built from a list of measured and predicted phases of these elements, in the same method. Most of those were relaxed by a learned potential and then loosely by DFT, which in a few left the potential's cell as it was.", "Without spin–orbit coupling, which lowers free atoms of Tl, Pb, Bi and Po, the cohesive energy is too high.", "A label such as I1 counts that element's sites, in the structure's order.", "The formation energy is relative to hcp Tl, fcc In and solid I₂.", "Our list of phases has no other structure of this formula, so none was compared.", "Without spin–orbit coupling, the gap in r²SCAN+rVV10 of a halide of Tl or Pb is typically about 10% too narrow.", "With spin–orbit coupling a gap in r²SCAN+rVV10 is usually too narrow, so it needn't be nearer the real one than the gap without."], "structure": {"cell": {"a": 10.975, "c": 6.941}, "sites": [["Tl", "8h", 0.1995, 0.4014, 0], ["In", "2a", 0, 0, 0], ["I", "2b", 0, 0, 0.5], ["I", "8h", 0.1, 0.7021, 0]], "relaxed_in": "r²SCAN+rVV10", "before_relaxation": {"source": "a calculated one from the Alexandria database", "space_group": "I4/m", "cell": {"a": 11.196, "c": 7.08}, "sites": [["Tl", "8h", 0.1998, 0.4009, 0], ["In", "2a", 0, 0, 0], ["I", "2b", 0, 0, 0.5], ["I", "8h", 0.0995, 0.7019, 0]]}}, "values": {"formation_energy_eV_per_atom": -0.655, "energy_above_hull_meV_per_atom": 29, "cohesive_energy_eV_per_atom": 2.59, "band_gap_eV": 1.86, "gap_is_direct": true, "least_direct_gap_eV": 1.86, "density_g_per_cm3": 6.22, "volume_Å3_per_atom": 41.8, "magnetic_order": "none", "formation_energy_with_spin_orbit_eV_per_atom": -0.585, "band_gap_with_spin_orbit_eV": 1.6, "least_direct_gap_with_spin_orbit_eV": 1.6, "dimensions_of_bonding": 3, "is_polar": false, "nearest_neighbours_Å": {"In–I": 3.45, "Tl–I": 3.47}, "neighbours": {"Tl": "6 I (3 at 3.47 and 3 at 3.48 Å) [TlI₆ octahedron]", "In": "6 I (4 at 3.45 and 2 at 3.47 Å) [InI₆ octahedron]", "I1": "2 In at 3.47 Å and 4 Tl at 3.47 Å", "I2": "1 In at 3.45 Å and 5 Tl (2 at 3.47 and 3 at 3.48 Å)"}, "lowest_mixture_of_other_formulas": [{"formula": "TlI", "space_group": "Cmcm", "share_of_atoms": 0.8, "formation_energy_eV_per_atom": -0.724, "structure_is_from": "the Materials Project"}, {"formula": "InI", "space_group": "Cmcm", "share_of_atoms": 0.2, "formation_energy_eV_per_atom": -0.522, "structure_is_from": "the Materials Project"}], "energy_above_that_mixture_meV_per_atom": 29}, "notes_on_the_results": {"notes": ["Through its 6 I, Tl shares edges with 9 Tl and 3 In, and corners with 5 Tl (Tl–I–Tl 179 to 180°) and 1 In. Through its 6 I, In shares edges with 12 Tl, and corners with 4 Tl and 2 In (In–I–In 180°).", "The relaxed crystal is itself among the listed phases, one from Alexandria.", "No moments survive from a start with parallel spins.", "The band gap is direct, at the zone-boundary point k = (0.5, 0, 0.5). Here k is in the reciprocal axes of the conventional cell."], "on_the_method": {"known_error": "On compounds with a large volume per atom in our tests, it missed measured formation enthalpies by 0.06 eV per atom and volumes by 1.7% on average. Its competing phases and elements may have used any of our builds. Put on one zero, their energies agreed within 0.13 meV per atom in nine of ten, but about one magnetic run in fifty ended in another state."}}, "run_times": {"relaxation_and_ground_state": ["The learned potential PET-MAD, first guess at the structure, which DFT may not use (10 atoms): 11 s on 4 vCPUs (Intel Xeon).", "Our DFT code, r²SCAN+rVV10 single point, 2 runs (10 atoms): 13 s (3×3×3 k-mesh) and 24 s (24 k-points, spin-polarised) on 4 vCPUs (Intel Xeon).", "Our DFT code, r²SCAN+rVV10 relaxation (10 atoms, 24 k-points, 5 steps): 32 s on 4 vCPUs (Intel Xeon).", "Our DFT code, r²SCAN+rVV10 relaxation (10 atoms, 96 k-points, 3 steps): 11 s on 16 vCPUs (Intel Xeon).", "Our DFT code, r²SCAN+rVV10 single point with band energies, 2 runs (10 atoms, 32 k-points): 8 s (bands at 38 k-points) and 11 s (bands at 37 k-points) on 16 vCPUs (Intel Xeon).", "Our DFT code, r²SCAN+rVV10+SOC single point with band energies, 2 runs (10 atoms, 3×3×3 k-mesh): 10 s (bands at 8 k-points) and 19 s (with a search for the band edges over many further k-points) on 16 vCPUs (Intel Xeon).", "Together these used 21 vCPU-minutes."]}}